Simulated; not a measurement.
{"formula": "Al4SbAs3", "space_group": "P-43m", "property": "point defect", "of": {"defect": "As vacancy"}, "method": {"name": "HSE06 supercell at one k-point, with the atoms held where r²SCAN+rVV10 left them after a search in PBEsol, and corrected for its size", "program": "VASP 6.6.1, with our DFT code for the band gap and the permittivities, and pydefect 0.10.1 for the correction", "known_error": "Seven anion vacancies' levels were 0.5 eV from measured ones on average."}, "notes": ["Charges from +3 to −3 were calculated, in a supercell of 48 atoms whose images lie 10.0 Å apart. There, at one mean-value k-point, away from Γ, VASP relaxed 19 defect structures with PBEsol, and then, with r²SCAN+rVV10, the best at each charge that the defect held. A relaxation stops, often at its first step in the second functional, once it is predicted to gain under 4 meV more in the first or 8 meV in the second, and that gain is counted. One that runs out of steps may have up to 50 meV left. The size correction (after Kumagai and Oba) uses a static permittivity of 10.7.", "The remaining notes are on the crystal's structure and ground state.", "Without spin–orbit coupling, a narrow gap in r²SCAN+rVV10 of a compound of Sb, Te, Hg or Tl can be too wide as well as too narrow.", "With spin–orbit coupling a gap in r²SCAN+rVV10 is usually too narrow, so it needn't be nearer the real one than the gap without."], "caution": "Some of these results are doubtful; see the notes after them.", "structure": {"cell": {"a": 5.79}, "sites": [["Al", "4e", 0.2591, 0.2591, 0.2591], ["Sb", "1a", 0, 0, 0], ["As", "3c", 0, 0.5, 0.5]], "relaxed_in": "r²SCAN+rVV10", "starting_structure": "an ordered model of a disordered alloy, made by putting other elements into a structure from the Materials Project or the Crystallography Open Database and relaxing it with the learned potential PET-OMat"}, "values": {"host_band_gap_eV": 1.36, "stable_charges": [3, 1, -1], "transition_levels": [{"charges": "+3/+1", "above_valence_band_eV": 0.12, "below_conduction_band_eV": 1.24}, {"charges": "+1/-1", "above_valence_band_eV": 0.74, "below_conduction_band_eV": 0.62}]}, "ground_state": {"method": "r²SCAN+rVV10", "program": "our DFT code", "energy_above_hull_meV_per_atom": 30, "magnetic_order": "none"}, "repeats": [{"of": "the study of a defect in HSE06", "report": ["Our DFT code repeated one HSE06 run for each charge that counts, on the structure that was picked from VASP's runs, with its own PAW files. Counting from the valence-band top, it has (+3/+1) at 0.07 eV (0.12 eV); (+1/−1) at 0.69 eV (0.74 eV). VASP's values are in brackets. The gap, the step from the supercell's k-point to the true valence-band top and the permittivity weren't repeated. Our DFT code's orbitals weren't examined, so VASP's runs decide which states count."], "run_times": {"this_calculation": ["Our DFT code, HSE06 single point, 6 runs (1 k-point): from 37 s (48 atoms) to 95 s (47 atoms, spin-polarised, charged cell) on 16 vCPUs, summing to 5.5 min.", "pydefect, finite-size charge corrections, 4 runs: 2 s each on 4 vCPUs, summing to 8 s.", "Our DFT code, r²SCAN+rVV10 single point with band energies (8 atoms, 5×5×5 k-mesh, bands at 26 k-points): 10 s on 4 vCPUs (AMD EPYC).", "Together these used 90 vCPU-minutes."]}}], "notes_on_the_results": {"notes": ["VASP then ran HSE06 on five of the defect's structures and on the perfect cell, with the atoms held. Those are the states that were stable in r²SCAN or might become so, and the hybrid hasn't tested any other charge. The valence-band top is the perfect cell's highest level, moved by r²SCAN's step from its k-point to the true top, and the gap of 1.4 eV is HSE06's by our DFT code. These values leave out spin–orbit coupling, which narrows the ground state's gap by 0.14 eV.", "As the Fermi level rises through the gap, the defect's charge goes from +3 to +1, then −1. (+3/+1) lies 0.12 eV above the valence-band top and 1.24 eV below the conduction-band bottom. It takes more than one electron at once (negative U), and there the charge +2 lies 0.25 eV higher. (+1/−1) lies 0.74 eV above the valence-band top and 0.62 eV below the conduction-band bottom. It takes more than one electron at once (negative U), and there the charge 0 lies 0.25 eV higher.", "Counting from the valence-band top, the study from r²SCAN+rVV10's energies, in the same gap, has (+1/−1) at 0.64 eV.", "At a charge of +3, its 4 nearest Al (at first 2.48 Å away) move about 0.6 Å outwards. At a charge of +1, its 4 nearest Al (at first 2.48 Å away) move by up to 0.6 Å outwards and 0.3 Å inwards. At a charge of −1, its 4 nearest Al (at first 2.48 Å away) move about 0.3 Å inwards.", "That near the valence-band top, and at so high a charge, (+3/+1) may not lie in the gap at all, given the error of the correction for the cell's size."]}, "run_times": {"this_property": ["Our DFT code, r²SCAN single point, 2 runs (8 atoms): 7 s (54 k-points) and 8 s (256 k-points) on 4 vCPUs (AMD EPYC).", "Our DFT code, r²SCAN single point with band energies, 3 runs (8 atoms): from 5 s (54 k-points, bands at 2 k-points) to 8 s (54 k-points, bands at 19 k-points) on 4 vCPUs (AMD EPYC), summing to 19 s.", "Our DFT code, HSE06 single point with band energies (8 atoms, 5×5×5 k-mesh, bands at 1 k-point): 29 s on 16 vCPUs (AMD EPYC).", "Our DFT code, r²SCAN DFPT Γ-point phonons, permittivity and Born charges with their ground state (8 atoms, 108 k-points, 500-point k-mesh for the density and further k-points of its own for the field's response): 20 s on 16 vCPUs (AMD EPYC).", "pydefect, finite-size charge corrections, 26 runs: 2 to 3 s each on 4 vCPUs, summing to 53 s.", "Its runs, timed or not, include those on the perfect crystal, and the semilocal search for the defect's structures."]}}